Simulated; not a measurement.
{"material": "amorphous Zr₅₄La₄₆ oxide", "family": "amorphous high-κ oxides", "design": {"base": "Zr", "second": "La", "second_percent": 46, "third": null, "third_percent": 0, "fourth": null, "fourth_percent": 0, "nitrogen": 0}, "nominal_atomic_percent": {"La": 16.61, "O": 63.9, "Zr": 19.49}, "method": "One cell of this glass, which learned potentials quenched from the melt and DFT then relaxed. One cell's values scatter about the glass's. Springs kept the hot anions from pairing. So fast a quench leaves more disorder than a real glass has, and the composition may really crystallise or unmix. VASP then calculated the cells in r²SCAN+rVV10 at one k-point, without spin. A cell counts as relaxed if no force is over 0.15 eV/Å. A learned potential proposes how the ions follow a strain or a field, and directions in which it slides are pinned. That can leave one cell's modulus a fifth too high. The moduli are Voigt's averages, an upper bound. Neighbours are counted within 1.32 times the cation's usual distance to its three nearest anions, and their means are over the cations. The mean bond length averages each kind of bond's median. The formation energy is from the elements' crystals and molecules, whose runs had their own cutoff and k-meshes, with no correction. The electrons' responses are plain r²SCAN's. The spectrum is of independent electrons on a finer mesh, with the empty bands raised by HSE06's shift. Tauc's line is fitted where α is 30,000 to 200,000 per cm, and no gap is given where it ends well below the cells' lowest transitions. The index is at 633 nm, from ε∞ in a finite field, with that spectrum's dispersion.", "check_against_measurements": {"summary": "Against measurements on dense films and bulk glasses of oxides and oxynitrides, this method's mean error, and its root-mean-square error in a change, were: density 1% low and 5% (45 cases); Young's modulus 18% low and 21% (29 cases); index 1% high and 3% (34 cases); dielectric constant κ 3% low and 37% (76 cases); Tauc gap 13% low and 23% (31 cases, and 1 with no value). Over amorphous materials of all sorts, they were 1% high and 2% for 50 bond lengths, and 1% high and 13% for 53 coordination numbers. No formation energy or thermal conductivity was compared.", "properties": {"density": {"bar": "met", "least_change_taken_as_resolved": "12%"}, "Young's modulus": {"bar": "missed, with an error in a change of 21% (23% among films), against a bar of 11% and 64% for predicting no change", "least_change_taken_as_resolved": "26%"}, "refractive index": {"bar": "missed, with an error in a change of 4.1% among films, against a bar of 3.5% and 19% for predicting no change", "least_change_taken_as_resolved": "7%"}, "dielectric constant κ": {"bar": "missed, with an error in a change of 37% (45% among films), against a bar of 15% and 90% for predicting no change", "least_change_taken_as_resolved": "57%"}, "Tauc gap": {"bar": "missed, with an error in a change of 23%, against a bar of 9% and 39% for predicting no change", "least_change_taken_as_resolved": "26%"}, "mean bond length": {"bar": "missed, with an error in a change of 2.7% among films, against a bar of 2% and 22% for predicting no change", "least_change_taken_as_resolved": "4%"}, "mean coordination number": {"bar": "missed, with an error in a change of 13% (15% among films), against a bar of 10% and 69% for predicting no change", "least_change_taken_as_resolved": "17%"}}}, "known_limit": "In the comparison with measurements, five of nine films with much La or Zr had a calculated κ of 1.6 to 1.8 times the measured one, though two of LaLuO₃ had a third too little. So a rise in κ that comes from adding either may not be real.", "atoms_in_the_cell": {"La": 16, "O": 62, "Zr": 19}, "density_g_per_cm3": 5.741, "youngs_modulus_gpa": 94.835, "mean_coordination": 6.457, "mean_bond_length_angstrom": 2.285, "formation_energy_ev_per_atom": -3.728, "static_dielectric_constant": 24.246, "refractive_index": 2.099, "tauc_gap_ev": 5.367, "bulk_modulus_gpa": 100.21, "shear_modulus_gpa": 35.326, "electronic_dielectric_constant": 4.267, "hse06_gap_between_levels_at_gamma_ev": 5.407, "failures": [], "structure_from_the_learned_potential": {"cubic_cell_side_angstrom": 11.278, "positions_angstrom": {"La": [[10.945, 10.595, 1.949], [6.28, 9.322, 9.544], [4.817, 1.686, 9.905], [8.495, 6.635, 0.511], [5.578, 3.639, 7.104], [10.205, 3.477, 2.233], [2.524, 4.604, 4.83], [4.173, 10.758, 1.615], [10.509, 2.225, 9.975], [7.421, 5.283, 3.972], [3.999, 11.05, 6.77], [4.092, 6.226, 9.337], [8.917, 1.056, 4.549], [2.609, 8.542, 4.245], [10.788, 7.016, 3.942], [6.84, 9.144, 3.793]], "O": [[9.319, 5.69, 2.585], [3.787, 2.187, 7.754], [6.227, 0.264, 2.996], [7.914, 4.689, 6.425], [5.754, 5.929, 7.553], [4.589, 3.621, 5.071], [3.164, 0.836, 11.239], [8.695, 1.795, 2.245], [5.732, 0.131, 8.347], [4.429, 8.555, 2.508], [9.101, 3.763, 11.23], [10.352, 10.641, 6.061], [1.59, 7.17, 9.099], [11.126, 0.001, 8.916], [0.854, 8.003, 6.218], [6.001, 10.93, 0.097], [3.71, 0.88, 4.72], [6.37, 2.396, 0.363], [3.439, 6.782, 5.554], [2.051, 0.23, 2.494], [0.781, 3.753, 0.828], [7.3, 2.445, 8.865], [3.3, 3.725, 0.51], [0.229, 5.242, 5.688], [7.362, 8.132, 7.505], [4.193, 1.997, 2.251], [7.8, 5.69, 9.635], [1.607, 6.015, 3.202], [1.6, 1.962, 9.499], [0.475, 6.603, 0.724], [0.503, 1.026, 0.421], [8.45, 8.577, 10.551], [1.819, 10.555, 5.556], [4.546, 8.336, 8.182], [8.952, 8.126, 4.939], [3.091, 6.716, 0.263], [4.183, 5.396, 2.354], [4.742, 9.305, 5.339], [9.118, 2.0, 6.794], [6.415, 7.043, 4.942], [1.468, 2.423, 5.946], [8.547, 10.297, 2.399], [6.376, 3.398, 3.131], [1.726, 2.907, 3.185], [6.393, 1.667, 5.893], [0.126, 9.531, 10.938], [0.588, 8.8, 3.07], [8.304, 10.542, 8.398], [9.079, 0.226, 11.044], [10.377, 8.808, 8.082], [2.689, 9.561, 11.152], [11.001, 0.931, 3.673], [5.56, 7.479, 10.815], [7.632, 10.634, 5.794], [5.248, 4.064, 9.567], [11.118, 3.539, 8.082], [2.263, 10.532, 8.337], [6.962, 7.314, 2.201], [9.921, 5.972, 7.588], [6.475, 5.113, 0.745], [2.317, 4.971, 7.601], [9.495, 3.52, 4.514]], "Zr": [[7.61, 0.451, 1.254], [2.023, 5.331, 1.361], [1.634, 1.085, 4.35], [0.594, 10.003, 7.159], [0.634, 6.398, 7.399], [7.508, 0.89, 7.501], [7.233, 3.849, 10.436], [5.085, 7.55, 6.357], [5.31, 1.879, 4.091], [9.698, 9.961, 9.797], [5.108, 6.995, 1.414], [8.902, 9.277, 6.571], [9.877, 3.94, 6.448], [1.474, 7.937, 10.918], [1.618, 11.14, 10.194], [1.862, 2.986, 7.815], [5.138, 3.696, 1.534], [2.119, 2.143, 1.279], [7.874, 6.241, 7.774]]}}, "structure_relaxed_by_dft": {"cubic_cell_side_angstrom": 11.269, "positions_angstrom": {"La": [[10.951, 10.574, 1.962], [6.287, 9.305, 9.549], [4.755, 1.719, 9.874], [8.514, 6.604, 0.495], [5.578, 3.667, 7.098], [10.202, 3.488, 2.262], [2.537, 4.614, 4.805], [4.193, 10.732, 1.614], [10.587, 2.295, 10.068], [7.404, 5.274, 3.955], [4.023, 11.052, 6.773], [4.07, 6.243, 9.314], [8.901, 1.059, 4.539], [2.594, 8.595, 4.232], [10.771, 6.981, 3.98], [6.852, 9.128, 3.787]], "O": [[9.325, 5.696, 2.589], [3.788, 2.182, 7.705], [6.235, 0.262, 3.008], [7.906, 4.688, 6.417], [5.739, 5.946, 7.545], [4.614, 3.643, 5.052], [3.184, 0.804, 11.242], [8.689, 1.819, 2.235], [5.728, 0.132, 8.368], [4.431, 8.536, 2.515], [9.07, 3.808, 11.231], [10.356, 10.657, 6.068], [1.588, 7.18, 9.093], [11.146, 0.009, 8.922], [0.858, 8.02, 6.213], [6.022, 10.88, 0.124], [3.695, 0.921, 4.739], [6.343, 2.384, 0.35], [3.411, 6.81, 5.514], [2.062, 0.186, 2.531], [0.743, 3.659, 0.739], [7.254, 2.469, 8.838], [3.286, 3.69, 0.492], [0.243, 5.25, 5.699], [7.357, 8.154, 7.489], [4.18, 1.982, 2.261], [7.781, 5.68, 9.611], [1.517, 5.912, 3.149], [1.672, 1.966, 9.513], [0.424, 6.506, 0.641], [0.539, 0.97, 0.427], [8.48, 8.566, 10.546], [1.825, 10.567, 5.557], [4.551, 8.35, 8.159], [8.948, 8.123, 4.948], [3.062, 6.68, 0.276], [4.152, 5.365, 2.365], [4.757, 9.317, 5.32], [9.106, 2.014, 6.795], [6.427, 7.024, 4.962], [1.436, 2.454, 5.927], [8.565, 10.311, 2.407], [6.378, 3.382, 3.118], [1.713, 2.909, 3.149], [6.383, 1.659, 5.888], [0.125, 9.513, 10.936], [0.589, 8.741, 3.021], [8.313, 10.547, 8.387], [9.081, 0.26, 11.035], [10.38, 8.807, 8.081], [2.684, 9.533, 11.175], [10.988, 0.942, 3.664], [5.519, 7.488, 10.813], [7.636, 10.635, 5.779], [5.213, 4.083, 9.551], [11.124, 3.543, 8.115], [2.296, 10.523, 8.338], [6.957, 7.295, 2.195], [9.91, 5.971, 7.586], [6.418, 5.111, 0.732], [2.353, 4.967, 7.605], [9.48, 3.542, 4.522]], "Zr": [[7.612, 0.457, 1.245], [1.97, 5.268, 1.318], [1.625, 1.093, 4.365], [0.603, 10.007, 7.169], [0.637, 6.411, 7.401], [7.497, 0.901, 7.505], [7.205, 3.845, 10.421], [5.063, 7.56, 6.334], [5.314, 1.87, 4.098], [9.7, 9.978, 9.798], [5.093, 6.968, 1.418], [8.905, 9.286, 6.577], [9.873, 3.935, 6.462], [1.45, 7.908, 10.926], [1.637, 11.097, 10.193], [1.868, 2.989, 7.808], [5.115, 3.684, 1.544], [2.128, 2.105, 1.274], [7.863, 6.255, 7.752]]}}, "run_times": ["melt and quench on the learned potential PET-MAD-S 1.6 (with VASP's single points, to correct its pressure), 6 runs (97 atoms): 7,122 to 10,322 s each on 4 vCPUs (AMD EPYC).", "r²SCAN+rVV10 relaxation in VASP, 6 runs (97 atoms): 378 to 1,257 s each on 16 vCPUs (AMD EPYC, Intel Xeon).", "r²SCAN response to a field in VASP, 4 runs (97 atoms): 1,916 to 4,504 s each on 16 vCPUs (AMD EPYC, Intel Xeon).", "r²SCAN+rVV10 force constants in VASP, 4 runs (97 atoms): 685 to 1,933 s each on 16 vCPUs (AMD EPYC, Intel Xeon).", "r²SCAN+rVV10 elastic constants in VASP, 6 runs (97 atoms): 959 to 2,558 s each on 16 vCPUs (AMD EPYC, Intel Xeon).", "HSE06 levels in VASP, 4 runs (97 atoms): 338 to 555 s each on 16 vCPUs (AMD EPYC, Intel Xeon).", "r²SCAN optical spectrum in VASP, 4 runs (97 atoms): 772 to 1,890 s each on 16 vCPUs (AMD EPYC, Intel Xeon)."]}